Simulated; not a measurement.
{"formula": "BaSrMnTe3", "space_group": "Cmcm", "property": "refractive index and optical absorption", "method": {"name": "r²SCAN+rVV10 by independent particles, moved to HSE06's gap, without excitons, local fields, phonons or spin–orbit coupling", "program": "dft", "known_error": "We have no test on magnets, and in our tests on 54 other crystals with direct gaps over 1.2 eV, it missed the refractive index measured below the gap by 3% on average."}, "notes": ["In a magnet one shift for all transitions is crude, and those within an ion's own shell, which colour many such crystals, are missing. If p, d or f levels of Te form a band edge, spin–orbit coupling mixes them, which can brighten a weak or forbidden transition, though not one that parity forbids, and can shrink the spread between polarisations.", "Spin–orbit coupling, which is left out, narrows the band gap by an estimated 0.19 eV, and may move the onsets by as much.", "The onsets share the error of HSE06's gap. In our tests on eight chalcogenides of divalent manganese, HSE06 missed the measured gap by 0.3 eV on average, and was about 1 eV too narrow in the one oxide.", "The remaining notes are on the crystal's structure and ground state.", "Without a U, the gap in r²SCAN+rVV10 of a compound with moments on an open d shell can be several times too narrow.", "With spin–orbit coupling a gap in r²SCAN+rVV10 is usually too narrow, so it needn't be nearer the real one than the gap without.", "r²SCAN+rVV10 can choose the wrong magnetic order, or give one to a crystal that really has none."], "caution": "Some of these results are doubtful; see the notes after them.", "structure": {"cell": {"a": 4.623, "b": 15.006, "c": 12.303}, "sites": [["Ba", "4c", 0, 0.2497, 0.25], ["Sr", "4a", 0, 0, 0], ["Mn", "4c", 0, 0.5342, 0.25], ["Te", "4c", 0, 0.9283, 0.25], ["Te", "8f", 0, 0.3557, 0.5755]], "relaxed_in": "r²SCAN+rVV10", "starting_structure": "a calculated one from the Open Quantum Materials Database"}, "values": {"refractive_index_at_long_wavelengths": 2.48, "electronic_permittivity": 6.13, "refractive_index_at_589_nm": 2.73, "refractive_index_at_589_nm_by_polarisation": {"along a": 2.75, "along b": 2.68, "along c": 2.75}, "birefringence_at_long_wavelengths": 0.039, "birefringence_at_589_nm": 0.074, "abbe_number": null, "onset_of_direct_absorption_at_1_per_μm_eV": 2.61, "onset_above_band_gap_eV": 0.48, "onset_of_direct_absorption_at_10_per_μm_eV": 2.84, "direct_absorption_at_589_nm_per_μm": 0, "efficiency_of_an_ideal_solar_cell_0.5_μm_thick_by_direct_absorption_percent": 10.5}, "ground_state": {"method": "r²SCAN+rVV10", "program": "dft", "energy_above_hull_meV_per_atom": 28, "magnetic_order": "antiferromagnetic"}, "notes_on_the_results": {"notes": ["Every transition is moved up by 0.49 eV, which makes the least direct gap 2.30 eV, as in HSE06. The band gap in HSE06 is 2.13 eV, and without phonons nothing is absorbed between the two.", "The transition across r²SCAN+rVV10's least direct gap is weak: its Kane energy 2|p|²/m is 0.40 eV, as a mean over polarisations (0.00 along a, 0.00 along b and 1.2 along c). That is summed over the 2 transitions within about 0.03 eV of the lowest. The first transition at that point whose mean Kane energy is 1 eV or more lies 1.00 eV higher.", "Direct absorption that is under 1 per μm, but can still matter in a thick piece, begins at the least direct gap of 2.30 eV.", "Some polarisation reaches 1 per μm at 2.36 eV, and at 2.70 eV all of them do, a spread of 0.34 eV. By axis, it is first reached at 2.64 eV along a, 2.68 eV along b and 2.36 eV along c.", "Up to 9 eV, the mean ε₂, smoothed, has a peak of 9.3 at 5.6 eV.", "The mean index rises by 0.2990 from 656 to 486 nm, for an Abbe number of 5.8, which doesn't count, since the crystal absorbs at or near those wavelengths.", "Sunlight (AM1.5G) offers 11.9 mA/cm² above the band gap of 2.13 eV, of which a film 500 nm thick on a mirror, with no reflection at its front, absorbs 6.3 by direct transitions. With only the radiative loss of a perfect absorber with that gap, a film's efficiency would be 10.5%.", "The order of its spins splits polarisations that the given structure makes alike, so the spread of the onsets is unsure, and the birefringence may owe something to that order.", "The remaining notes are on the crystal's structure and ground state.", "The ground state's band edges weren't searched for again with spin–orbit coupling, so its gap with that may be too wide."]}, "run_times": {"this_property": ["HSE06 single point with band energies (24 atoms, 12 k-points, bands at 6 k-points, spin-polarised): 93 s on 32 vCPUs (AMD EPYC).", "PBEsol+U single point (24 atoms, 4 k-points, spin-polarised): 14 s on 4 vCPUs (AMD EPYC).", "HSE06 single point (24 atoms, 12 k-points, spin-polarised): 8.3 min on 32 vCPUs (AMD EPYC).", "r²SCAN+rVV10 single point with independent-particle optics, 2 runs (24 atoms, 48 k-points, spin-polarised): 82 s (1 k-point for the optics, 109 empty bands) and 74 min (205 empty bands) on 16 vCPUs (AMD EPYC).", "Together these used 25 vCPU-hours."]}}